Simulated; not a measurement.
{"formula": "Tb2OSeF2", "space_group": "P6_3/m", "property": "lattice thermal conductivity", "of": {"temperature_K": 600}, "method": {"name": "the phonons' Boltzmann equation with three-phonon, four-phonon and isotope scattering, and wave-like tunnelling between branches, on forces from r²SCAN", "program": "Our DFT code, phono3py 4.13 and FourPhonon 1.3, with our own scripts for the force constants", "known_error": "In our test of r²SCAN near 300 K on 7 crystals with such strongly damped phonons, it was typically a factor of 1.4 from the measured value, and mostly too low."}, "notes": ["The crystal is taken as perfectly ordered, and any mixing of its elements on one kind of site, as in a solid solution, would usually lower the conductivity, and greatly if their masses differ widely.", "The conductivity is a mean over directions, for the perfect lattice as it is at 0 K, whether or not that survives to this temperature.", "The force constants were fitted to the forces in 40 randomly displaced supercells, with Born charges found by perturbation theory in our DFT code with r²SCAN.", "The strongest bonds set the cubic forces' share, which says little of a loosely held atom.", "The carriers' medians are weighted by the heat that each mode carries, and that of the free path needn't be the product of the other two. These medians follow whichever modes still carry the heat, so more scattering can raise them.", "The carriers' speed along a direction is only its part that way, and the figures that name no direction are of the mean.", "Branches are counted from the lowest at each wavevector.", "The phonons' mesh has 135 wavevectors, and a listed mode's share of the heat is that of all its equivalent wavevectors together. The modes nearest Γ also stand for the longer waves that the mesh misses, so their shares, and those of the lowest frequencies, depend on the mesh.", "Tunnelling between branches is in the conductivity, and is left out of the shares of the heat and of the medians.", "The 4f levels of Tb, which scatter phonons and hold heat in a real crystal, are left out.", "An element's sites are numbered in the order in which the structure lists them.", "Wavevectors q are in the reciprocal axes of the conventional cell.", "Our tests of these vibrations against measurement had no crystal with a partly filled 4f shell in the core.", "The remaining notes are on the crystal's structure and ground state.", "Tb is calculated as trivalent, with its 4f electrons held in the core, so their moment and levels are left out. Its PAW file is pslibrary's, regenerated with an added f projector that was set by agreement with VASP.", "Tb's filled 4f level can really lie above the anions' bands, and narrow the gap greatly.", "The gap in r²SCAN is usually too narrow, unless a real 4f level lies inside it."], "caution": "Some of these results are doubtful; see the notes after them.", "structure": {"cell": {"a": 13.37, "c": 3.74}, "sites": [["Tb", "6h", 0.0553, 0.2887, 0.25], ["Tb", "6h", 0.1171, 0.603, 0.25], ["O", "6h", 0.4267, 0.0144, 0.25], ["Se", "6h", 0.487, 0.2811, 0.25], ["F", "6h", 0.0664, 0.7521, 0.25], ["F", "6h", 0.2076, 0.1062, 0.25]], "relaxed_in": "r²SCAN", "starting_structure": "a calculated one from the Materials Project"}, "values": {"conductivity_W_per_m_K": 1.8, "conductivity_by_axis_W_per_m_K": {"a": 1.2, "b": 1.2, "c": 3.1}, "isotopically_pure_conductivity_W_per_m_K": 1.8, "conductivity_in_100_nm_grains_W_per_m_K": 1.6, "conductivity_by_axis_within_one_100_nm_grain_W_per_m_K": {"a": 1.0, "b": 1.0, "c": 2.7}, "frequency_below_which_heat_is_carried_in_100_nm_grains_cm-1": {"50%": 61, "90%": 148}, "percent_of_heat_by_the_lowest_three_branches_in_100_nm_grains": 50, "lattice_thermal_diffusivity_mm2_per_s": 0.74, "isochoric_heat_capacity_MJ_per_m3_K": 2.49, "heat_carriers": {"median_free_path_nm": 11, "median_speed_km_per_s": 2.2, "median_lifetime_ps": 5.3, "percent_of_heat_capacity_that_carries_half_the_heat": 0.82}, "heat_carriers_along_the_best_direction": {"median_speed_km_per_s": 1.6, "median_lifetime_ps": 3.5, "percent_of_heat_capacity_that_carries_half_the_heat": 1.7}, "heat_carriers_along_the_worst_direction": {"median_speed_km_per_s": 1.9, "median_lifetime_ps": 12, "percent_of_heat_capacity_that_carries_half_the_heat": 0.11}, "frequency_below_which_heat_is_carried_cm-1": {"50%": 49, "90%": 142}, "percent_of_heat_by_frequency_cm-1": {"0 to 40": 32, "40 to 60": 25, "60 to 80": 13, "80 to 100": 9, "100 to 120": 5, "120 to 140": 5, "140 to 160": 4, "160 to 180": 1, "over 180": 5}, "percent_of_heat_by_branch": {"1": 18, "2": 18, "3": 23, "4": 6, "5": 4, "6": 4, "7 to 108": 29}, "modes_that_carry_the_most_heat": [{"branch": 3, "at": "q = (1/3, 0, 0)", "equivalent_wavevectors": 6, "frequency_cm-1": 42, "speed_km_per_s": 3.8, "lifetime_ps": 14, "percent_of_heat": 9.4}, {"branch": 3, "at": "q = (0, 0, 1/15)", "equivalent_wavevectors": 2, "frequency_cm-1": 31, "speed_km_per_s": 5.1, "lifetime_ps": 32, "percent_of_heat": 7.2}, {"branch": 2, "at": "q = (1/3, 0, 1/15)", "equivalent_wavevectors": 12, "frequency_cm-1": 31, "speed_km_per_s": 2.6, "lifetime_ps": 14, "percent_of_heat": 7.0}, {"branch": 1, "at": "q = (1/3, 0, 0)", "equivalent_wavevectors": 6, "frequency_cm-1": 24, "speed_km_per_s": 2.2, "lifetime_ps": 23, "percent_of_heat": 5.5}, {"branch": 1, "at": "q = (1/3, 0, 1/15)", "equivalent_wavevectors": 12, "frequency_cm-1": 28, "speed_km_per_s": 2.3, "lifetime_ps": 12, "percent_of_heat": 4.8}, {"branch": 2, "at": "q = (1/3, 0, 0)", "equivalent_wavevectors": 6, "frequency_cm-1": 25, "speed_km_per_s": 2.5, "lifetime_ps": 8.6, "percent_of_heat": 2.7}, {"branch": 2, "at": "q = (1/3, 0, 2/15)", "equivalent_wavevectors": 12, "frequency_cm-1": 40, "speed_km_per_s": 2.3, "lifetime_ps": 9.0, "percent_of_heat": 2.7}, {"branch": 4, "at": "q = (1/3, 0, 1/15)", "equivalent_wavevectors": 12, "frequency_cm-1": 49, "speed_km_per_s": 2.3, "lifetime_ps": 5.5, "percent_of_heat": 2.2}], "heat_capacity_weighted_anharmonic_linewidth_percent_of_frequency": 4.3, "cubic_forces_at_classical_thermal_displacements_percent_of_harmonic": 22, "four_phonon_percent_of_heat_carrying_phonons_scattering": 9, "tunnelling_percent_of_conductivity": 22}, "ground_state": {"method": "r²SCAN", "program": "our DFT code", "energy_above_hull_meV_per_atom": 0, "magnetic_order_without_4f_moments": "none"}, "notes_on_the_results": {"notes": ["The conductivity would be 8% higher without four-phonon scattering, and unchanged in the relaxation-time approximation.", "Our own correction for the longest sound waves, which phono3py's mesh samples poorly, gives 11% of the conductivity.", "The grains' walls are taken to scatter every phonon. The conductivity in grains includes 0.41 W/(m K) of tunnelling, which was calculated again with the walls' scattering added to the modes' widths. The values by axis within one grain include tunnelling.", "Tunnelling isn't calculated again for the mean values without four-phonon scattering and with one isotope of each element, but is held at 0.41 W/(m K).", "By the fitted force constants, the lowest optical mode at Γ is 58 cm⁻¹, moving the atoms mostly perpendicular to c, with 84% of its kinetic energy on Tb (43% on Tb2 and 41% on Tb1); and the lowest mode of the waves that double the cell, at M, is 31 cm⁻¹, moving the atoms mostly perpendicular to c, with 73% of its kinetic energy on Tb (39% on Tb2 and 34% on Tb1) and 17% on Se. Under 40 cm⁻¹ the fit can be off by tens of cm⁻¹, and can hide a weak instability. A mode can be low because its atoms are heavy, so these shares needn't show which atom is held most loosely.", "At 600 K its phonons are strongly damped. Heat then also shifts their frequencies, which is left out, and can change the value by a third or more.", "A separate calculation of its harmonic spectrum, by frozen waves, found no imaginary mode at its own wavevectors."]}, "run_times": {"this_property": ["Drawing of randomly displaced supercells: 2 s on 4 vCPUs (Intel Xeon).", "Our DFT code, r²SCAN single point, 44 runs: from 13 s (108 atoms, 2 k-points) to 63 s (180 atoms, 4 k-points) on 16 vCPUs, summing to 18 min.", "Our DFT code, r²SCAN DFPT permittivity and Born charges with their ground state (36 atoms, 24 k-points, 160-point k-mesh for the field's response in a reduced basis): 11 min on 16 vCPUs (AMD EPYC).", "phono3py and FourPhonon, phonon Boltzmann transport with three-phonon scattering and randomly sampled four-phonon processes, after a fit of force constants to given forces (36 atoms, 135 three-phonon q-points): 7.9 min on 16 vCPUs (AMD EPYC).", "Together these used 9.9 vCPU-hours."]}}